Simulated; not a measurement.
{"formula": "Cs2KMg2Br7", "space_group": "I4/mmm", "property": "band gap", "method": {"name": "HSE06, without phonons or spin–orbit coupling, but for the values that name the coupling", "program": "dft"}, "notes": ["Coordinates of k are in the reciprocal axes of the conventional cell."], "structure": {"cell": {"a": 5.316, "c": 27.928}, "sites": [["Cs", "4e", 0, 0, 0.1811], ["K", "2a", 0, 0, 0], ["Mg", "4e", 0, 0, 0.4043], ["Br", "2b", 0, 0, 0.5], ["Br", "4e", 0, 0, 0.31], ["Br", "8g", 0, 0.5, 0.0905]], "relaxed_in": "r²SCAN+rVV10", "starting_structure": "a calculated one from the Alexandria database"}, "values": {"band_gap_eV": 4.5, "gap_type": "indirect", "valence_top_at": "zone-boundary point k = (0.5, 0, 0.5)", "conduction_bottom_at": "Γ", "least_direct_gap_eV": 4.87, "least_direct_gap_at": "Γ", "band_gap_with_spin_orbit_eV": 4.42}, "ground_state": {"method": "r²SCAN+rVV10", "program": "dft", "energy_above_hull_meV_per_atom": 45, "band_gap_eV": 4.06, "magnetic_order": "none"}, "notes_on_the_results": {"notes": ["The gap with spin–orbit coupling is HSE06's, less the 0.08 eV that the coupling takes from the gap in r²SCAN on this structure."], "on_the_method": {"known_error": "In our tests on ten ionic halides to which it gave 4 to 6 eV, HSE06 was 1.1 to 2.6 eV narrower than the measured band gap."}}, "run_times": {"this_property": ["HSE06 single point with band energies (12 atoms, 25 k-points, bands at 4 k-points): 20 s on 16 vCPUs (Intel Xeon).", "r²SCAN single point, 2 runs (12 atoms): 8 s (25 k-points) and 14 s (100 k-points) on 4 vCPUs (Intel Xeon).", "r²SCAN single point with band energies, 2 runs (12 atoms, 25 k-points): 15 s (bands at 20 k-points) and 19 s (bands at 30 k-points) on 4 vCPUs (Intel Xeon).", "r²SCAN+SOC single point with band energies (12 atoms, 25 k-points, with a search for the band edges over many further k-points): 13 s on 16 vCPUs (Intel Xeon).", "Together these used 13 vCPU-minutes.", "Of these, the runs added for a study of the band edges with spin–orbit coupling (methods run: r²SCAN, r²SCAN+SOC) used 7.2 vCPU-minutes.", "A calculation may also rest on runs that weren't added for it."]}}